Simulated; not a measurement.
{"subject": "A step of wet etching: the Si–H bond of Si(OH)₃–H, attacked in water by water, helped by H₃PO₄, with 3 further water molecules", "context": "The molecule can be a dissolved product of etching. The etchant is met in hot phosphoric acid. Clusters and etchants are crossed systematically, so this needn't be a workable etch, and one step's rate isn't a film's etch rate.", "cluster_smiles": "O[Si:1](O)(O)[H:2]", "etchant_smiles": "[OH2:3].OP(O)(O)=O", "numbered_atoms": "1 is the centre, 2 leaves it, and 3 or an atom like it attacks. Protons on N, O, S and halogens are free to move, so the names are of the starting forms.", "total_charge": 0, "method": {"search": "A learned potential (OrbMol-v2), with a correction for the solvent that we fitted to DFT, searched at random for the complexes, intermediates and saddles, with protons passing directly or by way of the other molecules. It kept only paths on which the named etchant breaks the named bond, though a water may bind the centre too, and which leave the cluster's other bonds whole. So an attack by another of the molecules, on another bond or on a capping group may be faster. Most of that search ran on a quicker network that we taught to copy the potential, which then refined the lowest. All structures are closed shells, so no path by way of radicals, or of the solid's own electrons and holes, was searched.", "structures_and_vibrations": "B3LYP-D4 in PySCF, in a C-PCM continuum of water with SMD's radii (but at least 2 Å for metals), then converged the lowest candidates, followed each saddle downhill to both its ends by relaxations in short steps, and gave the vibrations, by differences of its forces. Its basis is def2-SVP on H to F, and def2-TZVP on heavier atoms without the main groups' f functions, with diffuse functions on N, chalcogens and halogens. Every structure, vibration and energy here is from DFT or beyond. ", "energies": "Final energies are single points by PySCF, in the def2-TZVPD basis with density fitting, in SMD's continuum of water at 25 °C, with SMD18's radii for Br and I and at least 2 Å for each metal. Elements past Kr have def2's scalar-relativistic core potentials, and there is no other relativity, no spin–orbit coupling and no counterpoise correction. The second continuum is C-PCM, with 1.2 times the van der Waals radii (1.32 Å for H, and at least 2.4 Å for metals) and no surface tensions. The values in a vacuum are on the same structures. There most ions with two or more negative charges don't bind their last electrons, which only the basis holds in. CCSD(T) is a composite estimate of its basis limit in a vacuum, with ωB97M-V's solvation energy added: Hartree–Fock in quadruple zeta, MP2's correlation extrapolated from triple and quadruple zeta (both by PySCF), and Psi4's DLPNO-CCSD(T) less its local MP2 in triple zeta, with its normal cut-offs, but for a tight one on pairs and looser ones on triples. The bases are jun-cc-pV(n+d)Z for H, B to F and Al to Cl, cc-pwCVnZ for the d block, and aug-cc-pwCVnZ less its highest diffuse shell for the heavier p block, with core potentials from Cu on. The d block's outer cores and the heavier p block's d shells are correlated, and other cores are frozen. On 14 small reactions of ours, the local approximation was 0.014 eV (0.6% of their mean size) from canonical CCSD(T) on average, and at most 0.04 eV (3%), and bound every complex a little too weakly.", "charges_and_bond_orders": "Charges, Wiberg's bond orders (both in intrinsic atomic orbitals) and frontier levels are ωB97M-V's in SMD. Atoms are numbered by their lines in that point's own structure, and angles are in degrees.", "free_energies": "A free energy adds to each method's energy the zero-point and thermal terms of a rigid rotor and harmonic oscillator, with Grimme's free-rotor entropy for soft modes, at 1 mol/L. Each state is the lowest arrangement that was found for it, with no symmetry number or entropy of conformers, so values are for one bond. Changes of conformer and of hydrogen bonds, the moves of protons away from an intermediate's centre or within the reactants' and products' complexes, and a metal's uptake of water are all taken to be fast.", "barriers_and_rates": "The barrier is the largest rise in free energy along the path, from the separate reactants, their complex, or any intermediate that is reached before that rise's top. B3LYP-D4, with estimated thermal terms, judges which minima off the path are so reached. But where such a minimum seemed deep enough to raise the barrier, and its way in lay within about 30 kJ/mol of that top, ωB97M-V at 25 °C settles it for all methods. Every method's barrier is along the path that is lowest by ωB97M-V, which needn't be its own lowest. Rates are Eyring's, with no tunnelling or recrossing. The continuum is that of pure water at 25 °C at every temperature, which is a rough stand-in for a hot or concentrated bath, and its own entropy is counted in the energy. Bringing molecules together costs a gas's entropy here, so a barrier from the separate reactants probably grows too fast with temperature, by roughly 15 kJ/mol in 100 K, and these rates give no reliable activation energy."}, "known_errors": "These calculations missed their check against measurements, in every method. On 31 measured rates of molecules in water, ωB97M-V's barriers are 13 kJ/mol (17%) off on average, which is over a hundredfold in rate. It orders 49 of 53 clearly different pairs of molecules' rates rightly, but its differences are about as far off as the measured ones are large. Against 19 etch rates of Si, Ge and their compounds, each taken as one site's barrier, it's 27 kJ/mol (30%) off, and orders only 16 of 21 clear pairs rightly, so it doesn't predict selectivities. Its 22 activation energies are 30 kJ/mol (51%) too low on average. No molecule tested an oxidation, fluoride's attack on Si, or any bond of Si or Ge but Si–O, and nothing tested HfO₂, ZrO₂, a low-k film or any III–V compound but AlN. For Si–Si and Si–H bonds, ωB97M-V's barriers are 4 kJ/mol (5%) off on average against five etch rates of silicon, in baths with no oxidant. Water's own path also runs in such a bath, so a barrier above water's doesn't mean that this etchant slows the step. In our own tests, three new searches in place of the one, with an earlier and less thorough way of following them up, moved 102 barriers by 4 kJ/mol (6%) on average, 13 of them by over 10, and by at most 26. Converging and vibrating the structures again in a triple-zeta basis on every atom moved 21 smaller cases' barriers by 1.2 kJ/mol (1.4%) on average, and by at most 4. The forces leave out the grid's response. Adding it, on a finer grid, moved 34 structures' free energies by 0.3 kJ/mol on average (0.4% of a typical barrier), and by at most 3.", "separate_reactants": {"about": "The zero of every level is the cluster alone at 1 mol/L, and the etchant together with its waters at 1 mol/L, each in the continuum.", "cluster": {"centre": "Si2", "centre's_charge": 1.71, "centre's_neighbours": [{"atoms": "Si2–H6", "group": "H, which leaves", "length_ang": 1.467, "bond_order": 0.85, "charge": -0.22}, {"atoms": "Si2–O1", "group": "OH", "length_ang": 1.639, "bond_order": 0.76, "charge": -0.92, "hydrogen_bonds_accepted": 0, "angle_from_the_leaving_atom": 106}, {"atoms": "Si2–O3", "group": "OH", "length_ang": 1.643, "bond_order": 0.76, "charge": -0.92, "hydrogen_bonds_accepted": 0, "angle_from_the_leaving_atom": 105}, {"atoms": "Si2–O4", "group": "OH", "length_ang": 1.646, "bond_order": 0.74, "charge": -0.92, "hydrogen_bonds_accepted": 0, "angle_from_the_leaving_atom": 114}], "highest_filled_eV": -11.606, "lowest_empty_eV": 0.813}, "etchant_with_its_waters": {"molecules": "H₃PO₄ + 4 H₂O", "highest_filled_eV": -11.133}}, "mechanism": "associative: the centre takes a new group, and the bond breaks afterwards", "lowest_path_found": [{"point": "the reactants' complex", "molecules": "H₃PO₄ + SiH₄O₃ + 4 H₂O", "free_energy_at_25_C_kJ_per_mol": {"ωB97M-V": 20.6, "PBE0-D3(BJ)": 12.2, "r²SCAN-D4": 11.3, "LC-ωPBE-D3(BJ)": 20.6, "ωB97M-V in C-PCM": 16.6}, "energy_without_thermal_terms_by_ωB97M-V_kJ_per_mol": -40.1, "centre": "Si2", "centre's_charge": 1.68, "centre's_neighbours": [{"atoms": "Si2–H5", "group": "H, which leaves", "length_ang": 1.471, "bond_order": 0.85, "charge": -0.22}, {"atoms": "Si2–O1", "group": "OH", "length_ang": 1.633, "bond_order": 0.79, "charge": -0.94, "hydrogen_bonds_accepted": 0, "angle_from_the_leaving_atom": 106}, {"atoms": "Si2–O3", "group": "OH", "length_ang": 1.656, "bond_order": 0.7, "charge": -0.9, "hydrogen_bonds_accepted": 1, "angle_from_the_leaving_atom": 112}, {"atoms": "Si2–O4", "group": "OH", "length_ang": 1.633, "bond_order": 0.78, "charge": -0.94, "hydrogen_bonds_accepted": 0, "angle_from_the_leaving_atom": 107}]}, {"point": "saddle 1", "what": "Between the two ends of its descents, Si2–O13 forms.", "unstable_mode_per_cm": "104i", "that_mode_mostly_changes": ["Si2–O13"], "free_energy_at_25_C_kJ_per_mol": {"ωB97M-V": 57.6, "PBE0-D3(BJ)": 58.7, "r²SCAN-D4": 57.0, "LC-ωPBE-D3(BJ)": 60.5, "ωB97M-V in C-PCM": 55.9}, "energy_without_thermal_terms_by_ωB97M-V_kJ_per_mol": -0.8, "note": "By ωB97M-V, with the thermal terms, it lies under a neighbouring minimum, and so is no barrier from that side.", "centre": "Si2", "centre's_charge": 1.65, "centre's_neighbours": [{"atoms": "Si2–H5", "group": "H, which leaves", "length_ang": 1.461, "bond_order": 0.84, "charge": -0.21}, {"atoms": "Si2–O1", "group": "OH", "length_ang": 1.676, "bond_order": 0.72, "charge": -0.93, "hydrogen_bonds_accepted": 0, "angle_from_the_leaving_atom": 98}, {"atoms": "Si2–O3", "group": "OH", "length_ang": 1.676, "bond_order": 0.68, "charge": -0.87, "hydrogen_bonds_accepted": 1, "angle_from_the_leaving_atom": 119}, {"atoms": "Si2–O4", "group": "OH", "length_ang": 1.676, "bond_order": 0.68, "charge": -0.87, "hydrogen_bonds_accepted": 1, "angle_from_the_leaving_atom": 120}, {"atoms": "Si2–O13", "group": "OH₂", "length_ang": 2.293, "bond_order": 0.21, "charge": -0.75, "hydrogen_bonds_accepted": 0, "angle_from_the_leaving_atom": 76}]}, {"point": "intermediate 1", "what": "an adduct", "molecules": "SiH₆O₄ + H₃PO₄ + 3 H₂O", "free_energy_at_25_C_kJ_per_mol": {"ωB97M-V": 62.0, "PBE0-D3(BJ)": 60.8, "r²SCAN-D4": 56.9, "LC-ωPBE-D3(BJ)": 63.9, "ωB97M-V in C-PCM": 61.9}, "energy_without_thermal_terms_by_ωB97M-V_kJ_per_mol": -8.0, "centre": "Si2", "centre's_charge": 1.63, "centre's_neighbours": [{"atoms": "Si2–H5", "group": "H, which leaves", "length_ang": 1.469, "bond_order": 0.84, "charge": -0.21}, {"atoms": "Si2–O1", "group": "OH₂", "length_ang": 2.074, "bond_order": 0.3, "charge": -0.71, "hydrogen_bonds_accepted": 0, "angle_from_the_leaving_atom": 81}, {"atoms": "Si2–O3", "group": "OH", "length_ang": 1.663, "bond_order": 0.71, "charge": -0.88, "hydrogen_bonds_accepted": 1, "angle_from_the_leaving_atom": 124}, {"atoms": "Si2–O4", "group": "OH", "length_ang": 1.688, "bond_order": 0.67, "charge": -0.87, "hydrogen_bonds_accepted": 1, "angle_from_the_leaving_atom": 118}, {"atoms": "Si2–O6", "group": "OH", "length_ang": 1.717, "bond_order": 0.62, "charge": -0.9, "hydrogen_bonds_accepted": 1, "angle_from_the_leaving_atom": 98}]}, {"point": "saddle 2", "what": "Between the two ends of its descents, Si2–H5 breaks, H18 moves from O12 to O6, H19 moves from O6 to O11, H21 moves from O10 to O13 and H26 moves from O13 to H5.", "unstable_mode_per_cm": "963i", "that_mode_mostly_changes": ["H5–H26", "O13–H26"], "free_energy_at_25_C_kJ_per_mol": {"ωB97M-V": 105.2, "PBE0-D3(BJ)": 93.0, "r²SCAN-D4": 79.9, "LC-ωPBE-D3(BJ)": 100.6, "ωB97M-V in C-PCM": 109.4}, "energy_without_thermal_terms_by_ωB97M-V_kJ_per_mol": 56.2, "centre": "Si2", "centre's_charge": 1.78, "centre's_neighbours": [{"atoms": "Si2–H5", "group": "H, which leaves", "length_ang": 1.737, "bond_order": 0.39, "charge": -0.3}, {"atoms": "Si2–O1", "group": "OH", "length_ang": 1.665, "bond_order": 0.72, "charge": -0.91, "hydrogen_bonds_accepted": 0, "angle_from_the_leaving_atom": 86}, {"atoms": "Si2–O3", "group": "OH", "length_ang": 1.666, "bond_order": 0.71, "charge": -0.91, "hydrogen_bonds_accepted": 0, "angle_from_the_leaving_atom": 87}, {"atoms": "Si2–O4", "group": "OH", "length_ang": 1.698, "bond_order": 0.64, "charge": -0.86, "hydrogen_bonds_accepted": 1, "angle_from_the_leaving_atom": 86}, {"atoms": "Si2–O12", "group": "OH", "length_ang": 1.711, "bond_order": 0.61, "charge": -0.89, "hydrogen_bonds_accepted": 1, "angle_from_the_leaving_atom": 178}], "other_changing_bonds": [{"atoms": "H5–H26", "length_ang": 1.037, "bond_order": 0.36}, {"atoms": "O6–H19", "length_ang": 1.511, "bond_order": 0.2}, {"atoms": "O10–H21", "length_ang": 1.542, "bond_order": 0.18}, {"atoms": "O11–H19", "length_ang": 1.034, "bond_order": 0.63}, {"atoms": "O13–H21", "length_ang": 1.025, "bond_order": 0.65}, {"atoms": "O13–H26", "length_ang": 1.19, "bond_order": 0.45}], "other_imaginary_modes_counted_as_real_per_cm": ["46i"]}, {"point": "the products' complex", "molecules": "SiH₄O₄ + H₃PO₄ + H₂ + 3 H₂O", "free_energy_at_25_C_kJ_per_mol": {"ωB97M-V": -52.5, "PBE0-D3(BJ)": -50.3, "r²SCAN-D4": -61.8, "LC-ωPBE-D3(BJ)": -48.5, "ωB97M-V in C-PCM": -51.4}, "energy_without_thermal_terms_by_ωB97M-V_kJ_per_mol": -97.6, "centre": "Si2", "centre's_charge": 1.95, "centre's_neighbours": [{"atoms": "Si2–H5", "group": "H₂, which leaves", "length_ang": 4.104, "bond_order": 0, "charge": 0.01}, {"atoms": "Si2–O1", "group": "OH", "length_ang": 1.622, "bond_order": 0.78, "charge": -0.93, "hydrogen_bonds_accepted": 0}, {"atoms": "Si2–O3", "group": "OH", "length_ang": 1.635, "bond_order": 0.72, "charge": -0.9, "hydrogen_bonds_accepted": 1}, {"atoms": "Si2–O4", "group": "OH", "length_ang": 1.632, "bond_order": 0.76, "charge": -0.91, "hydrogen_bonds_accepted": 0}, {"atoms": "Si2–O12", "group": "OH", "length_ang": 1.65, "bond_order": 0.71, "charge": -0.88, "hydrogen_bonds_accepted": 1}], "imaginary_modes_counted_as_real_per_cm": ["71i"]}], "barrier": {"at_25_C_kJ_per_mol": {"ωB97M-V": 105.2, "PBE0-D3(BJ)": 93.0, "r²SCAN-D4": 79.9, "LC-ωPBE-D3(BJ)": 100.6, "ωB97M-V in C-PCM": 109.4}, "range_over_the_methods_kJ_per_mol": 29.5, "that_range_as_percent_of_ωB97M-V's_barrier": 28, "by_ωB97M-V_it_runs": "from the separate reactants to saddle 2", "its_parts_by_ωB97M-V_kJ_per_mol": {"energy_in_a_vacuum": 28.0, "the_continuum": 28.2, "zero_point_energy": -3.5, "thermal_enthalpy": -2.5, "minus_T_times_entropy": 55.1}, "the_same_rise_by_the_structures'_B3LYP-D4_kJ_per_mol": 107.9}, "rates": [{"celsius": 25, "barrier_by_ωB97M-V_kJ_per_mol": 105.2, "log10_of_the_rate_per_second_with_1_mol_per_L_of_etchant": {"ωB97M-V": -5.6, "PBE0-D3(BJ)": -3.5, "r²SCAN-D4": -1.2, "LC-ωPBE-D3(BJ)": -4.8, "ωB97M-V in C-PCM": -6.4}, "log10_of_the_dilute_rate_constant_from_the_separate_reactants_by_ωB97M-V_L_per_mol_s": -5.6}, {"celsius": 80, "barrier_by_ωB97M-V_kJ_per_mol": 116.1, "log10_of_the_rate_per_second_with_1_mol_per_L_of_etchant": {"ωB97M-V": -4.3, "PBE0-D3(BJ)": -2.5, "r²SCAN-D4": -0.6, "LC-ωPBE-D3(BJ)": -3.6, "ωB97M-V in C-PCM": -4.9}}, {"celsius": 160, "barrier_by_ωB97M-V_kJ_per_mol": 132.3, "log10_of_the_rate_per_second_with_1_mol_per_L_of_etchant": {"ωB97M-V": -3.0, "PBE0-D3(BJ)": -1.5, "r²SCAN-D4": 0.1, "LC-ωPBE-D3(BJ)": -2.4, "ωB97M-V in C-PCM": -3.5}}], "net_reaction": {"about": "That bond's reaction with the neutral reagent, between separate molecules in the continuum with no explicit water, each at 1 mol/L but for water, which is pure. Against eight measured equilibria, ωB97M-V's net reactions are 28 kJ/mol (109%) too favourable for the four in which HF replaces a borate's OH, and 6 (47%) off on average for the rest.", "smiles": "O + O[SiH](O)O >> O[Si](O)(O)O + [H][H]", "free_energy_at_25_C_kJ_per_mol": {"ωB97M-V": -88.4, "PBE0-D3(BJ)": -81.8, "r²SCAN-D4": -95.5, "LC-ωPBE-D3(BJ)": -84.6, "CCSD(T)": -87.6, "ωB97M-V in C-PCM": -95.7}, "energy_without_thermal_terms_by_ωB97M-V_kJ_per_mol": -77.0}, "other_saddles_or_held_points": {"about": "These are the structures' own B3LYP-D4 energies, with no thermal terms, above the reactants' complex. None is on the paths above.", "list": [{"between": ["the reactants' complex", "an adduct"], "is_a_saddle": true, "energy_kJ_per_mol": 63.8, "changing_bonds_ang": ["Si–O 1.91", "O–H 1.22", "O–H 1.20"]}, {"between": ["the products' complex", "an adduct"], "is_a_saddle": true, "energy_kJ_per_mol": 111.8, "changing_bonds_ang": ["Si–H 1.73", "H–H 0.97", "O–H 1.52", "O–H 1.03", "O–H 1.26"]}]}, "starts_in_the_search": 8272, "series": ["Si–H, with OH or SiH₃ on the centre, in which what changes is the number of SiH₃ groups on the centre", "Si–H, with OH or GeH₃ on the centre, in which what changes is the number of GeH₃ groups on the centre", "Si–H, with H or OH on the centre, in which what changes is the number of OH groups on the centre", "Si–H, with OH or F on the centre, in which what changes is the number of F groups on the centre", "Si(OH)₃–H with each etchant"], "structures_ang": {"the separate cluster": ["O 0.189 -1.413 -0.868", "Si 0.120 0.157 -0.403", "O 1.232 0.567 0.734", "O -1.411 0.406 0.147", "H -0.138 -2.109 -0.278", "H 0.459 0.957 -1.584", "H 1.162 0.207 1.633", "H -1.613 1.229 0.619"], "the reactants' complex": ["O -1.700 0.105 -2.282", "Si -0.232 -0.525 -2.617", "O 0.955 0.347 -1.859", "O -0.033 -2.083 -2.168", "H -0.103 -0.475 -4.082", "O -1.770 -1.396 1.910", "O 2.761 -2.062 1.983", "P 1.655 -1.496 1.004", "O 1.022 -2.616 0.264", "O 2.426 -0.466 0.110", "O 0.644 -0.664 1.866", "O -0.229 1.957 1.279", "O -2.416 0.668 0.266", "O 0.539 2.853 -1.182", "H -1.971 0.305 -1.347", "H 0.809 1.327 -1.682", "H 0.325 -2.306 -1.270", "H -0.333 -1.031 1.909", "H -1.896 -2.255 1.475", "H 3.179 -1.415 2.579", "H -1.723 1.264 0.646", "H 1.883 -0.124 -0.680", "H -0.282 2.506 2.076", "H 0.232 1.134 1.548", "H -3.258 1.139 0.356", "H -2.153 -0.723 1.291", "H 0.314 2.657 -0.240", "H 1.356 3.373 -1.150"], "saddle 1": ["O -1.800 3.827 1.038", "Si -0.677 2.794 0.345", "O -1.603 1.481 -0.133", "O 0.287 2.356 1.645", "H -0.167 3.703 -0.677", "O 1.408 -2.713 -1.454", "O 0.413 -0.134 2.563", "P 0.176 -1.254 1.488", "O -1.206 -0.986 0.779", "O 1.303 -0.987 0.420", "O 0.187 -2.606 2.090", "O 0.490 -4.634 0.226", "O 0.949 1.585 -0.728", "O 0.000 0.988 -3.226", "H -2.332 3.507 1.782", "H -2.561 1.619 -0.053", "H 0.163 2.905 2.437", "H 1.074 -3.507 -0.956", "H 0.754 -2.548 -2.152", "H 0.398 0.814 2.227", "H -1.339 -0.072 0.386", "H 1.339 -1.653 -0.371", "H 1.174 -5.258 0.514", "H 0.389 -3.996 0.971", "H 1.179 0.714 -0.345", "H 0.635 1.381 -1.644", "H -0.962 1.114 -3.236", "H 0.329 1.560 -3.937"], "intermediate 1": ["O 2.426 0.203 1.257", "Si 0.434 0.554 1.716", "O 0.434 1.249 0.205", "O 0.304 -1.128 1.669", "H 1.060 1.162 2.897", "O -1.204 0.918 2.083", "O 0.462 -2.411 -0.631", "P -0.149 -1.669 -1.881", "O -1.685 -1.466 -1.637", "O 0.101 -2.431 -3.120", "O 0.528 -0.240 -1.941", "O -2.790 0.147 0.067", "O -1.715 2.604 -0.673", "O 3.270 -0.459 -1.177", "H 2.725 -0.058 0.335", "H -0.352 1.812 -0.041", "H -0.550 -1.449 2.002", "H -1.457 0.882 3.017", "H -1.612 2.756 -1.625", "H 0.428 -1.929 0.252", "H -2.033 -0.841 -0.915", "H 0.483 0.334 -1.106", "H -3.685 -0.140 0.303", "H -2.320 0.354 0.920", "H -2.314 1.830 -0.598", "H 2.459 -0.365 -1.715", "H 2.863 -0.412 1.868", "H 3.891 0.195 -1.533"], "saddle 2": ["O -0.863 -3.812 0.865", "Si -0.362 -2.257 0.540", "O 1.253 -1.853 0.506", "O -1.562 -1.056 0.573", "H -0.289 -2.055 2.264", "O 0.747 -0.368 -2.505", "O 0.182 3.440 -0.268", "P 0.233 1.933 0.149", "O -1.122 1.323 -0.370", "O 0.425 1.833 1.625", "O 1.391 1.244 -0.644", "O -0.390 -2.399 -1.165", "O 0.241 -0.135 3.259", "O 0.254 3.946 -2.816", "H -0.968 -4.028 1.803", "H 1.668 -1.697 1.365", "H -1.913 -0.853 1.453", "H 0.336 -1.156 -2.052", "H 1.135 0.605 -1.416", "H 0.214 3.624 -1.267", "H 0.295 0.627 2.576", "H -0.485 0.082 3.870", "H -1.256 -2.607 -1.543", "H 1.531 -0.709 -2.963", "H -1.315 0.380 -0.053", "H -0.051 -1.154 2.717", "H 1.096 3.669 -3.212", "H -0.422 3.433 -3.288"], "the products' complex": ["O 2.084 -1.212 0.080", "Si 0.669 -1.810 -0.442", "O -0.479 -1.621 0.707", "O 1.010 -3.371 -0.774", "H 1.037 -1.570 -4.523", "O -0.225 1.641 -1.077", "O -0.288 0.002 2.738", "P -0.743 1.497 2.541", "O 0.567 2.358 2.382", "O -1.537 1.571 1.176", "O -1.557 1.984 3.672", "O 0.064 -1.014 -1.756", "O 2.060 1.509 0.388", "O -2.905 -0.756 0.219", "H 2.151 -0.237 0.229", "H -1.430 -1.415 0.458", "H 0.299 -3.955 -1.076", "H -0.555 2.257 -1.749", "H 1.393 1.726 -0.308", "H -0.314 -0.614 1.941", "H 1.213 2.048 1.673", "H -1.012 1.612 0.308", "H -0.222 0.744 -1.487", "H 0.496 -1.138 -2.618", "H 2.864 2.004 0.167", "H 1.660 -1.209 -4.271", "H -2.700 0.111 0.624", "H -3.598 -1.142 0.777"]}, "run_times": ["search by a learned potential (OrbMol-v2) plus a model of solvation (28 atoms): 936 s on 32 vCPUs (AMD EPYC).", "convergence of saddles, with the descents to their ends, by B3LYP-D4 in C-PCM water, in PySCF, 4 runs (28 atoms): 790 to 1,174 s each on 8 vCPUs (AMD EPYC, Intel Xeon).", "relaxation of the lowest candidates by B3LYP-D4 in C-PCM water, in PySCF, 6 runs (20 to 28 atoms): 106 to 1,027 s each on 8 vCPUs (AMD EPYC, Intel Xeon).", "vibrations by B3LYP-D4 in C-PCM water, in PySCF, 6 runs (28 atoms): 553 to 916 s each on 32 vCPUs (AMD EPYC, Intel Xeon).", "def2-TZVPD single points in PySCF, in four functionals in SMD water, and in ωB97M-V also in C-PCM and a vacuum, 7 runs (28 atoms): 592 to 915 s each on 8 vCPUs (AMD EPYC, Intel Xeon).", "search by a learned potential (OrbMol-v2) plus a model of solvation, 4 runs (2 to 9 atoms): 10 to 208 s each on 4 vCPUs (AMD EPYC).", "relaxation of the lowest candidates by B3LYP-D4 in C-PCM water, in PySCF, 4 runs (2 to 9 atoms): 12 to 57 s each on 4 vCPUs (AMD EPYC).", "vibrations by B3LYP-D4 in C-PCM water, in PySCF, 4 runs (2 to 9 atoms): 4 to 63 s each on 4 vCPUs (AMD EPYC).", "search by a learned potential (OrbMol-v2) plus a model of solvation (20 atoms): 636 s on 16 vCPUs (Intel Xeon).", "vibrations by B3LYP-D4 in C-PCM water, in PySCF (20 atoms): 343 s on 16 vCPUs (AMD EPYC).", "def2-TZVPD single points in PySCF, in four functionals in SMD water, and in ωB97M-V also in C-PCM and a vacuum, 5 runs (2 to 20 atoms): 5 to 464 s each on 4 vCPUs (AMD EPYC, Intel Xeon)."]}